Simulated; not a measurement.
{"formula": "Sc4Pt2Cu3", "space_group": "P-3m1", "property": "orbital make-up of the electronic states", "method": {"name": "r²SCAN, with Löwdin's projections of the states", "program": "our DFT code", "known_error": "In our tests on 61 crystals, our DFT code and VASP agreed within 0.05 eV on a centre and 1 point on a share nine times in ten, but another choice of orbitals often changes a share by 10 to 60% of itself, and typically moves a centre by 0.1 eV, or by 0.3 for an early metal's d and 0.7 for a metal's p."}, "notes": ["Our DFT code projects the states on free atoms' orbitals, made orthogonal by Löwdin's method, and our own script averages over energy, so counts and shares are approximate.", "A shell's centre is the mean energy of the middle 80% of its filled states, over all its element's atoms, and its marks are the means around their 10% and 90% points. Its count includes its share of the bonds, so a formally empty shell has one too.", "Energies are from the Fermi level, and states are counted down to −12 eV, or −17 for Sc 3d. A shell may have gaps between its marks, so its centre is a mean and needn't be a level. Weight in a distant band can pull a mark far out, and the centre too.", "Densities of states are of both spins, and are converged to about 5%, except beside narrow peaks and in dips. Those at the Fermi level are averaged over about 0.1 eV, so beside a steep edge they take in its tail.", "The rest of the states lies in shells that aren't named, such as most elements' outer s, or in no orbital, as between the atoms. Most metals' empty p shells aren't projected on, so their neighbours' counts and shares take in part of that weight.", "The d shell of Sc is wide enough to take in part of the neighbours' states, so its weight in the filled states and at the Fermi level can be too high.", "These states are calculated without spin–orbit coupling, which would split Pt 5d."], "structure": {"cell": {"a": 4.444, "c": 8.998}, "sites": [["Sc", "2c", 0, 0, 0.3348], ["Sc", "2d", "1/3", "2/3", 0.1117], ["Pt", "2d", "1/3", "2/3", 0.8062], ["Cu", "1a", 0, 0, 0], ["Cu", "2d", "1/3", "2/3", 0.5047]], "relaxed_in": "r²SCAN", "starting_structure": "a calculated one from the Alexandria database"}, "values": {"filled_shells": {"Sc 3d": {"electrons_per_atom": 1.9, "centre_eV": -2.39, "lower_mark_eV": -4.8, "upper_mark_eV": -0.2}, "Pt 5d": {"electrons_per_atom": 9.0, "centre_eV": -4.04, "lower_mark_eV": -4.8, "upper_mark_eV": -2.6}, "Cu 3d": {"electrons_per_atom": 9.7, "centre_eV": -3.03, "lower_mark_eV": -4.0, "upper_mark_eV": -2.2}}, "states_at_the_fermi_level_per_eV_per_atom": 0.62, "mean_states_per_eV_per_atom_in_ranges_from_the_fermi_level": {"−1.5 to 0 eV": 0.48, "−0.3 to 0 eV": 0.67, "0 to 0.3 eV": 0.67, "0 to 1.5 eV": 0.77}, "shares_at_the_fermi_level_percent": {"Sc 3d": 57, "Pt 5d": 5, "Cu 3d": 4, "the rest": 33}, "states_at_the_fermi_level_per_eV_per_atom_of_its_element": {"Sc 3d": 0.79, "Pt 5d": 0.15, "Cu 3d": 0.082}}, "ground_state": {"method": "r²SCAN", "program": "our DFT code", "energy_above_hull_meV_per_atom": 82, "magnetic_order": "none"}, "notes_on_the_results": {"notes": ["Within 1.5 eV of the Fermi level the density of states, per eV and atom and averaged over about 0.1 eV, is highest (1.19) at the upper end of that range. Within 1.5 eV of the Fermi level it is lowest (0.32) at −1.45 eV."]}, "run_times": {"this_property": ["Our DFT code, r²SCAN single point with density of states (9 atoms, 324 k-points, 2,312-point k-mesh for the density of states): 14 s on 16 vCPUs (AMD EPYC)."]}}